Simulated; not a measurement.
{"formula": "CaY2Se2S2", "space_group": "P2/m", "property": "surface energy and band edges", "of": {"face": "(1 1 1)", "termination": "S, with CaY2Se2 at 0.18 Å beneath it as cut"}, "method": {"name": "r²SCAN+rVV10 on a slab, with HSE06 for the band edges that are marked so", "program": "dft", "known_error": "In our tests on ten faces, ionisation energies were on average 0.4 eV off in HSE06 and 0.8 in r²SCAN, and up to 1.1 and 1.7 too low (MgO), and seven faces' affinities 0.3 and 0.4 eV off on average, and up to 0.9 and 1.2; the surface energy is untested."}, "notes": ["The cut breaks 3.1 Ca–Se (2.97 Å), 3.1 Y–S (2.74 Å) and 3.1 Y–Se (2.88 Å) bonds per nm², for the two new faces together.", "The slab is bare and stoichiometric. A learned potential (PET-OMat) chose its cut and starting positions, from which r²SCAN+rVV10 relaxed it, with its middle held. A reconstruction may have been missed.", "The remaining notes are on the crystal's structure and ground state.", "The gap in r²SCAN+rVV10 is typically 20 to 30% too narrow, by our tests."], "structure": {"cell": {"a": 6.849, "b": 4.07, "c": 6.934, "beta": 105.11}, "sites": [["Ca", "1a", 0, 0, 0], ["Y", "1f", 0, 0.5, 0.5], ["Y", "1g", 0.5, 0, 0.5], ["Se", "2n", 0.2691, 0.5, 0.2457], ["S", "2m", 0.2228, 0, 0.7148]], "relaxed_in": "r²SCAN+rVV10", "starting_structure": "a calculated one, made by putting other elements into a structure from the Materials Project or the Crystallography Open Database and relaxing it with the learned potential PET-OMat", "slab": {"atoms": 42, "thickness_A": 17.5, "surface_cell": {"a": 7.97, "b": 8.04, "gamma": 86.3}}}, "values": {"surface_energy_J_per_m2": 0.59, "ionisation_energy_eV": 5.44, "electron_affinity_eV": 3.64, "ionisation_energy_hse06_eV": 5.76, "electron_affinity_hse06_eV": 3.41, "gap_at_face_eV": 1.81, "tensile_surface_stress_averaged_over_directions_N_per_m": 0.7, "outer_atoms_move_out_from_slab_middle_A": {"S": 0.35}}, "ground_state": {"method": "r²SCAN+rVV10", "program": "dft", "energy_above_hull_meV_per_atom": 38, "magnetic_order": "none"}, "run_times": {"this_property": ["The learned potential PET-OMat, first guess at the structure, which DFT may not use (7 atoms): 7 s on 4 vCPUs (Intel Xeon).", "The learned potential PET-OMat, screening and relaxations of candidate slabs, 3 runs (at most 128 atoms): from 38 s (1 face) to 5.2 min (14 faces) on 16 vCPUs, summing to 6.5 min.", "r²SCAN+rVV10 relaxation in a fixed cell (28 atoms, 6 k-points, cell with vacuum, 4 steps): 50 s on 4 vCPUs (Intel Xeon 6975P-C).", "r²SCAN+rVV10 relaxation in a fixed cell, 5 runs (cell with vacuum): from 13 s (42 atoms, 4 k-points, 5 steps) to 51 s (56 atoms, 4 k-points, 5 steps) on 16 vCPUs, summing to 3.1 min.", "r²SCAN+rVV10 single point, 5 runs: from 8 s (14 atoms, 36 k-points) to 36 s (7 atoms, 81 k-points) on 4 vCPUs, summing to 2.1 min.", "r²SCAN+rVV10 single point, 7 runs (cell with vacuum): from 9 s (42 atoms, 9 k-points) to 51 s (56 atoms, 10 k-points) on 16 vCPUs, summing to 2.9 min.", "r²SCAN+rVV10 single point with band energies, 3 runs (cell with vacuum): from 25 s (42 atoms, 9 k-points, bands at 16 k-points) to 63 s (42 atoms, 9 k-points, bands at 20 k-points) on 16 vCPUs, summing to 2.2 min.", "r²SCAN+rVV10 single point with band energies, 2 runs (7 atoms, bands at 1 k-point): 8 s (45 k-points) and 11 s (54 k-points) on 4 vCPUs (Intel Xeon).", "HSE06 single point with band energies (7 atoms, 54 k-points, bands at 3 k-points): 14 s on 16 vCPUs (Intel Xeon).", "HSE06 single point, 3 runs (cell with vacuum): from 54 s (28 atoms, 4 k-points) to 89 s (42 atoms, 3 k-points) on 16 vCPUs (Intel Xeon), summing to 3.9 min.", "Together these used 5.2 vCPU-hours.", "These runs were for 3 cuts of its faces together."]}}